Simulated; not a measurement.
{"formula": "K2SnO2", "space_group": "P2_12_12_1", "property": "Seebeck coefficient against doping and temperature", "of": {"carriers": "electrons"}, "method": {"name": "Boltzmann equation at a constant relaxation time, on r²SCAN's bands with spin–orbit coupling", "program": "The DFT code and BoltzTraP2 26.3.1", "known_error": "In our only tests with gaps over 1 eV in r²SCAN, on three oxides and TiCoSb, whose gaps reach 2.2 eV, it fell short of all 14 measured coefficients, typically by a third. Our checks add no k-points between the lines that a note describes, so a value can occasionally be off by several times what they show, above all where many bands cross near an edge, as in a supercell."}, "notes": ["Each mass is that of one parabolic band with as many electrons and the same conductivity or Seebeck coefficient.", "The values without an axis are for grains of all orientations side by side.", "While one sign of carrier conducts, the coefficient depends on how the relaxation time changes with energy, and not on its length. The second set of values has scattering in proportion to the density of states, which in doped crystals missed measurements by more, nearly always falling short, and sometimes had the wrong sign.", "The highest power factor is sought among the dopings of 10¹⁷ to 10²¹ per cm³ that give the coefficient the carriers' own sign, and leave the Fermi level within 0.5 eV of the gap.", "Doping only moves the Fermi level in the static crystal's bands, which is crude at 10²¹ per cm³. Phonon drag and polarons are left out, and whether the crystal can be so doped or so heated isn't calculated.", "The remaining notes are on the crystal's structure and ground state.", "The gap in r²SCAN is typically 20 to 30% too narrow, by our tests."], "values": {"net_doping_per_cm3": [1e+18, 1e+19, 1e+20, 1e+21], "seebeck_coefficient_microvolt_per_K": {"300 K": [-583, -386, -208, -91], "600 K": [-703, -505, -311, -134], "900 K": [-748, -549, -352, -159]}, "seebeck_coefficient_with_scattering_by_density_of_states_microvolt_per_K": {"300 K": [-502, -305, -123, -68], "600 K": [-624, -426, -237, -97], "900 K": [-689, -491, -296, -122]}, "seebeck_coefficient_by_axis_microvolt_per_K": {"a": {"300 K": [-612, -415, -232, -84], "600 K": [-707, -509, -312, -122], "900 K": [-740, -541, -343, -144]}, "b": {"300 K": [-558, -361, -185, -107], "600 K": [-702, -504, -313, -148], "900 K": [-757, -559, -362, -173]}, "c": {"300 K": [null, null, null, null], "600 K": [null, null, null, null], "900 K": [null, null, null, null]}}, "conductivity_over_relaxation_time_1e18_per_ohm_m_s": {"300 K": [0.015, 0.15, 1.4, 11], "600 K": [0.012, 0.12, 1.2, 10], "900 K": [0.01, 0.1, 1.0, 9.2]}, "conductivity_over_relaxation_time_by_axis_1e18_per_ohm_m_s": {"a": {"300 K": [0.02, 0.2, 2.0, 19], "600 K": [0.018, 0.18, 1.8, 17], "900 K": [0.016, 0.16, 1.5, 14]}, "b": {"300 K": [0.021, 0.21, 1.8, 13], "600 K": [0.015, 0.15, 1.4, 13], "900 K": [0.013, 0.13, 1.3, 12]}, "c": {"300 K": [null, null, null, null], "600 K": [null, null, null, null], "900 K": [null, null, null, null]}}, "fermi_level_above_the_conduction_band_bottom_eV": {"300 K": [-0.11, -0.05, 0.02, 0.13], "600 K": [-0.29, -0.17, -0.05, 0.11], "900 K": [-0.49, -0.31, -0.13, 0.08]}, "conductivity_mass_in_electron_masses": {"300 K": [1.9, 1.9, 2.0, 2.5], "600 K": [2.4, 2.4, 2.4, 2.7], "900 K": [2.7, 2.7, 2.8, 3.0]}, "seebeck_mass_in_electron_masses": {"300 K": [2.0, 2.0, 2.2, 3.2], "600 K": [2.5, 2.5, 2.6, 2.6], "900 K": [2.4, 2.4, 2.4, 2.2]}, "highest_power_factor_over_relaxation_time_1e10_W_per_m_K2_s": {"300 K": 9.5, "600 K": 19, "900 K": 24}, "doping_at_that_power_factor_per_cm3": {"300 K": 8e+20, "600 K": 7e+20, "900 K": 8e+20}, "seebeck_coefficient_at_that_power_factor_microvolt_per_K": {"300 K": -103, "600 K": -160, "900 K": -181}, "gap_of_these_bands_eV": 2.67}, "structure": {"cell": {"a": 5.574, "b": 7.226, "c": 10.799}, "sites": [["K", "4a", -0.0007, 0.1367, 0.2372], ["K", "4a", 0.0068, 0.1129, 0.9176], ["Sn", "4a", 0.0092, 0.608, 0.94], ["O", "4a", 0.0132, 0.4091, 0.0694], ["O", "4a", 0.1308, 0.3159, 0.4487]], "relaxed_in": "r²SCAN", "starting_structure": "a calculated one from the Materials Cloud three-dimensional crystals database, as copied in the data set Massive Atomic Diversity"}, "ground_state": {"method": "r²SCAN", "program": "dft", "energy_above_hull_meV_per_atom": 0, "magnetic_order": "none"}, "notes_on_the_results": {"notes": ["The bands have a gap of 2.67 eV, against a gap of 2.67 eV without spin–orbit coupling.", "Within 0.3 eV of their bottom, the conduction bands have minima at Γ (one valley), at the zone-boundary point k = (0, 0, 0.5) (one valley, 0.09 eV higher), at the zone-boundary point k = (0, 0.5, 0) (one valley, in one spin–orbit branch, 0.26 eV higher) and at a point near k = (0.5, 0.23, 0.5) (2 valleys, in one spin–orbit branch, 0.29 eV higher). Here k is in the reciprocal axes of the conventional cell. Valleys with a barrier of under 15 meV between them count as one. Where the coupling parts the spins, a valley that is named for a point may lie beside it. Where two bands cross, the interpolation can make the crossing look like a valley.", "The sums count the calculated bands' states within 1.2 eV of the band edges, with BoltzTraP2's limit on the Fermi function's argument (fd._FD_XMAX) set to 60. For the second set, our script finds the mean squared velocity at each energy in bins of 0.005 meV, on up to eight randomly shifted k-meshes.", "BoltzTraP2 interpolated the bands from 203 k-points that symmetry leaves distinct, and misses further points near the edges by about 1 meV. The crystal's lattice planes lie up to 10.8 Å apart, so each k-point near a band edge was put on a line of 12 across the zone, at right angles to those planes. As a check, the sums were repeated with lines of half as many, and with a Fourier series that is smoother from one line to the next, each time with other random shifts. That changes the given tables of Seebeck coefficients and conductivities by 4% or less, with a coefficient's size taken as at least 86 μV/K and at most 500. Any that it changes by over 5%, or doesn't give, is null, as is an axis's coefficient wherever its conductivity is. So is any mass or power factor that rests on one, or itself changes by over 10%, or whose best doping isn't settled."]}, "run_times": {"this_property": ["r²SCAN+SOC single point with band energies, 2 runs (20 atoms, 24 k-points): 41 s (bands at 26 k-points) and 1.7 min (bands at 64 k-points) on 16 vCPUs.", "r²SCAN+SOC single point with band energies (20 atoms, 24 k-points, bands at 143 k-points): 7.3 min on 16 vCPUs (Intel Xeon).", "BoltzTraP2, band interpolation and Boltzmann transport, 3 runs (20 atoms, 24 bands): from 18 s (108 irreducible k-points) to 21 s (203 irreducible k-points) on 4 vCPUs (AMD EPYC), summing to 58 s.", "BoltzTraP2, band interpolation and search for valleys (20 atoms, 24 bands, 66 irreducible k-points): 2 s on 4 vCPUs (AMD EPYC).", "Together these used 2.6 vCPU-hours."]}}